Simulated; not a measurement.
{"series": "recombinative desorption, as the crystal changes (reaction: Cl* + H* → HCl(g); face: (001)-2×1; cover of the other sites: none; site: the two atoms of one dimer; strain: strained by +1.5% in its plane)", "what_changes": "the crystal", "about": "These values are gathered from the members' own records, and the series may have further members that aren't given here. A pair of members is compared in the methods that have both. The methods disagree on it if two put it in opposite orders, each by more than any stated margin, and it's otherwise too close to tell if one is within that margin. Signs are counted likewise. A percentage is null where the mean size is within the margin. Agreement between methods doesn't show that they're right.", "quantities": [{"quantity": "the largest rise on the whole way from the reactants to the products, any desorption included, in eV", "methods_and_checks": ["Plane-wave PAW DFT on slabs in the DFT code, with no zero-point terms. A learned potential proposed the structures, r²SCAN+rVV10 converged them, and any other method is a single point on those. This sort of step missed our check against measurements. Against 6 measured barriers to the desorption of H₂ from Si, Ge and diamond, and of HCl and HBr from Ge, with zero-point terms added and the lowest of our mechanisms for each, r²SCAN+rVV10 was off by 0.33 eV on average (15% of their mean size), and too high in 4. On the same structures the error was 0.34 eV (15%) in HSE06-D3(BJ), 0.43 eV (19%) in rev-vdW-DF2, 0.49 eV (21%) in RPBE. Of 8 differences over 0.3 eV between those cases, r²SCAN+rVV10 had the right sign in 8, and was off by 0.63 eV (39%) on average. Most of the references rest on desorption peaks with an assumed prefactor, and are uncertain by about 15%. The largest misses, on diamond, are each for one mechanism. RPBE has no dispersion term, so can put a state that dispersion binds, as it does a large adsorbed molecule, far too high. The methods' agreement is therefore also counted without it."], "members": [{"member": "Ge, at the two atoms of one dimer (Ge–Cl and Ge–H)", "r²SCAN+rVV10": 1.97, "HSE06-D3(BJ)": 1.91, "rev-vdW-DF2": 1.6, "RPBE": 1.38}, {"member": "Si, at the two atoms of one dimer (Si–Cl and Si–H)", "note": "No saddle was found. Its own record lists a doubt.", "r²SCAN+rVV10": 2.95, "HSE06-D3(BJ)": 2.86, "rev-vdW-DF2": 2.68, "RPBE": 2.42}], "agreement": {"margin": 0.03, "all methods but RPBE": {"on_each_member's_sign": {"agree": 2, "disagree": 0}, "on_each_pair's_order": {"agree": 1, "disagree": 0}}, "all methods": {"on_each_member's_sign": {"agree": 2, "disagree": 0}, "on_each_pair's_order": {"agree": 1, "disagree": 0}}, "HSE06-D3(BJ) against r²SCAN+rVV10": {"on_each_member's_sign": {"agree": 2, "disagree": 0}, "on_each_pair's_order": {"agree": 1, "disagree": 0}, "mean_difference": -0.075, "mean_absolute_difference_as_percent_of_the_mean_size": 3.0, "mean_absolute_difference_in_changes_between_members_as_percent_of_their_mean_size": 3.1}, "rev-vdW-DF2 against r²SCAN+rVV10": {"on_each_member's_sign": {"agree": 2, "disagree": 0}, "on_each_pair's_order": {"agree": 1, "disagree": 0}, "mean_difference": -0.32, "mean_absolute_difference_as_percent_of_the_mean_size": 13.0, "mean_absolute_difference_in_changes_between_members_as_percent_of_their_mean_size": 10.2}, "RPBE against r²SCAN+rVV10": {"on_each_member's_sign": {"agree": 2, "disagree": 0}, "on_each_pair's_order": {"agree": 1, "disagree": 0}, "mean_difference": -0.56, "mean_absolute_difference_as_percent_of_the_mean_size": 22.8, "mean_absolute_difference_in_changes_between_members_as_percent_of_their_mean_size": 6.1}}}, {"quantity": "the reaction energy, in eV", "methods_and_checks": ["Plane-wave PAW DFT on slabs in the DFT code, with no zero-point terms. A learned potential proposed the structures, r²SCAN+rVV10 converged them, and any other method is a single point on those. This sort of step missed our check against measurements. Against 6 measured barriers to the desorption of H₂ from Si, Ge and diamond, and of HCl and HBr from Ge, with zero-point terms added and the lowest of our mechanisms for each, r²SCAN+rVV10 was off by 0.33 eV on average (15% of their mean size), and too high in 4. On the same structures the error was 0.34 eV (15%) in HSE06-D3(BJ), 0.43 eV (19%) in rev-vdW-DF2, 0.49 eV (21%) in RPBE. Of 8 differences over 0.3 eV between those cases, r²SCAN+rVV10 had the right sign in 8, and was off by 0.63 eV (39%) on average. Most of the references rest on desorption peaks with an assumed prefactor, and are uncertain by about 15%. The largest misses, on diamond, are each for one mechanism. RPBE has no dispersion term, so can put a state that dispersion binds, as it does a large adsorbed molecule, far too high. The methods' agreement is therefore also counted without it."], "members": [{"member": "Ge, at the two atoms of one dimer (Ge–Cl and Ge–H)", "r²SCAN+rVV10": 1.97, "HSE06-D3(BJ)": 1.91, "rev-vdW-DF2": 1.6, "RPBE": 1.29}, {"member": "Si, at the two atoms of one dimer (Si–Cl and Si–H)", "note": "Its own record lists a doubt.", "r²SCAN+rVV10": 2.95, "HSE06-D3(BJ)": 2.86, "rev-vdW-DF2": 2.68, "RPBE": 2.36}], "agreement": {"margin": 0.03, "all methods but RPBE": {"on_each_member's_sign": {"agree": 2, "disagree": 0}, "on_each_pair's_order": {"agree": 1, "disagree": 0}}, "all methods": {"on_each_member's_sign": {"agree": 2, "disagree": 0}, "on_each_pair's_order": {"agree": 1, "disagree": 0}}, "HSE06-D3(BJ) against r²SCAN+rVV10": {"on_each_member's_sign": {"agree": 2, "disagree": 0}, "on_each_pair's_order": {"agree": 1, "disagree": 0}, "mean_difference": -0.075, "mean_absolute_difference_as_percent_of_the_mean_size": 3.0, "mean_absolute_difference_in_changes_between_members_as_percent_of_their_mean_size": 3.1}, "rev-vdW-DF2 against r²SCAN+rVV10": {"on_each_member's_sign": {"agree": 2, "disagree": 0}, "on_each_pair's_order": {"agree": 1, "disagree": 0}, "mean_difference": -0.32, "mean_absolute_difference_as_percent_of_the_mean_size": 13.0, "mean_absolute_difference_in_changes_between_members_as_percent_of_their_mean_size": 10.2}, "RPBE against r²SCAN+rVV10": {"on_each_member's_sign": {"agree": 2, "disagree": 0}, "on_each_pair's_order": {"agree": 1, "disagree": 0}, "mean_difference": -0.635, "mean_absolute_difference_as_percent_of_the_mean_size": 25.8, "mean_absolute_difference_in_changes_between_members_as_percent_of_their_mean_size": 9.2}}}]}